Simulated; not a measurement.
{"formula": "CsSmCdSe3", "space_group": "Cmcm", "property": "an insulator's quasiparticle gap, as photoemission measures it", "method": {"name": "G₀W₀, starting from the crystal as relaxed in r²SCAN+rVV10", "program": "dft", "settings": {"start": "HSE06"}, "as_run": ["G₀W₀ from HSE06, by the DFT code, on the structure that r²SCAN+rVV10 relaxed in the DFT code, with the screening's full dependence on frequency and without spin–orbit coupling or phonons."], "by_quantity": ["band gap, least direct gap: G₀W₀ from HSE06"], "in_general": "One step of many-body perturbation theory corrects a starting functional's band edges for screened exchange and correlation. Excitons, phonons and spin–orbit coupling, which usually lower absorption edges, are left out. Started from r²SCAN it averaged 0.1 eV above 24 simple solids' measured gaps, and started from HSE06 0.3, scattering by 0.2. From r²SCAN, shallow filled d levels left gaps too narrow, by 1.4 eV in CuCl and 0.5 in ZnO, probably partly because our basis is incomplete. The DFT code calculates the quasiparticle levels. Our own scripts extrapolate them in plane waves and k-points, interpolate the corrections onto the crystal's denser bands, and for heavy atoms may estimate spin–orbit coupling from its effect in r²SCAN.", "caveats": ["Our PAW files hold the 4f electrons of Sm in the core, as those of a trivalent ion, so its 4f moments and levels are left out unless a method treats that shell by name."]}, "notes": ["G₀W₀ from HSE06, by the DFT code, on the structure that r²SCAN+rVV10 relaxed in the DFT code, with the screening's full dependence on frequency and without spin–orbit coupling or phonons.", "The 4f electrons of Sm are held in the core, so this is the gap between the other bands, and any 4f level inside it is missed. There is no harder PAW file with that core, so every run has the usual one for Sm."], "structure": {"cell": {"a": 4.306, "b": 15.795, "c": 11.225}, "sites": [["Cs", "4c", 0, 0.2572, 0.25], ["Sm", "4a", 0, 0, 0], ["Cd", "4c", 0, 0.5419, 0.25], ["Se", "4c", 0, 0.9399, 0.25], ["Se", "8f", 0, 0.3771, 0.5483]], "relaxed_in": "r²SCAN+rVV10", "starting_structure": "a measured one from the Crystallography Open Database"}, "values": {"band_gap_by_G₀W₀_from_HSE06_in_eV": 3.81, "least_direct_gap_by_G₀W₀_from_HSE06_in_eV": 3.81, "excess_of_the_least_direct_gap_over_the_band_gap_by_G₀W₀_from_HSE06_in_eV": 0}, "notes_on_the_results": {"notes": ["Band gap by G₀W₀: 3.81 eV, direct, at Γ.", "In HSE06, G₀W₀'s two edge states lie 3.04 eV apart. With bare exact exchange in place of HSE06's exchange and correlation they would lie 8.7 eV apart, so screening takes back 4.9 eV. The quasiparticles' weights Z are 0.79 at the top and 0.83 at the bottom.", "Convergence: 20 k-points, with the screening and the empty bands cut off at 100 eV, give an unconverged 3.63 eV. Extrapolating the mesh, from 10 and 20 points, changes that by +0.01 eV. Extrapolating the basis, by runs with harder PAW files and cutoffs of up to 260 eV on a coarser mesh, from r²SCAN, and by a remainder that is fitted to higher cutoffs in small cells, changes it by +0.16 eV. The numerical error is about ±0.06 eV, mostly from the basis."], "on_the_method": {"caveats": ["The numerical error is about ±0.06 eV, mostly from the basis."], "uncertainty_of_the_calculation": {"band gap": "0.06 eV"}}}, "run_times": {"this_calculation": ["G₀W₀@HSE06 quasiparticle energies with their ground state, 2 runs (12 atoms, 955 bands, 100 eV screening cutoff): 48 s (10 k-points) and 82 s (20 k-points) on 16 vCPUs (AMD EPYC).", "G₀W₀@r²SCAN quasiparticle energies with their ground state, 2 runs (12 atoms, 4 k-points): 42 s (955 bands, 100 eV screening cutoff) and 1.7 min (1,021 bands, 105 eV screening cutoff) on 4 vCPUs (Intel Xeon).", "G₀W₀@r²SCAN quasiparticle energies with their ground state (12 atoms, 4 k-points, 1,925 bands, 165 eV screening cutoff): 51 s on 16 vCPUs (AMD EPYC).", "G₀W₀@r²SCAN quasiparticle energies with their ground state (12 atoms, 4 k-points, 3,722 bands, 260 eV screening cutoff): 2.6 min on 60 vCPUs (AMD EPYC).", "r²SCAN+rVV10 single point with band energies (12 atoms, 24 k-points, bands at 8 k-points): 13 s on 4 vCPUs (Intel Xeon).", "Together these used 3.6 vCPU-hours."]}}